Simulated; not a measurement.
{"formula": "SiC", "space_group": "R3m", "property": "orbital make-up of the electronic states", "method": {"name": "r²SCAN, with Löwdin's projections of the states", "program": "our DFT code", "known_error": "In our tests on 61 crystals, our DFT code and VASP agreed within 0.05 eV on a centre and 1 point on a share nine times in ten, but another choice of orbitals often changes a share by 10 to 60% of itself, and typically moves a centre by 0.1 eV, or by 0.3 for an early metal's d and 0.7 for a metal's p."}, "notes": ["Our DFT code projects the states on free atoms' orbitals, made orthogonal by Löwdin's method, and our own script averages over energy, so counts and shares are approximate.", "A shell's centre is the mean energy of the middle 80% of its filled states, over all its element's atoms, and its marks are the means around their 10% and 90% points. Its count includes its share of the bonds, so a formally empty shell has one too.", "Energies are from the valence-band top, and states are counted down to −17 eV. A shell may have gaps between its marks, so its centre is a mean and needn't be a level. Weight in a distant band can pull a mark far out, and the centre too.", "The shares of the highest filled and the lowest empty state are means over any states that are degenerate with them. Those within 0.3 eV can differ, since a flatter band nearby can outweigh that state.", "The remaining notes are on the crystal's structure and ground state.", "A crystal with this formula and space group has been made, but this one began from another, predicted structure, and needn't have the same arrangement of atoms.", "The gap in r²SCAN is typically 20 to 30% too narrow, by our tests."], "caution": "Some of these results are doubtful; see the notes after them.", "structure": {"cell": {"a": 3.078, "c": 188.875}, "sites": [["Si", "3a", 0, 0, 0], ["Si", "3a", 0, 0, 0.0267], ["Si", "3a", 0, 0, 0.0534], ["Si", "3a", 0, 0, 0.08], ["Si", "3a", 0, 0, 0.1333], ["Si", "3a", 0, 0, 0.1733], ["Si", "3a", 0, 0, 0.2133], ["Si", "3a", 0, 0, 0.2666], ["Si", "3a", 0, 0, 0.2933], ["Si", "3a", 0, 0, 0.32], ["Si", "3a", 0, 0, 0.3734], ["Si", "3a", 0, 0, 0.4267], ["Si", "3a", 0, 0, 0.4533], ["Si", "3a", 0, 0, 0.48], ["Si", "3a", 0, 0, 0.5333], ["Si", "3a", 0, 0, 0.56], ["Si", "3a", 0, 0, 0.5867], ["Si", "3a", 0, 0, 0.64], ["Si", "3a", 0, 0, 0.68], ["Si", "3a", 0, 0, 0.7334], ["Si", "3a", 0, 0, 0.7733], ["Si", "3a", 0, 0, 0.8267], ["Si", "3a", 0, 0, 0.8533], ["Si", "3a", 0, 0, 0.9067], ["Si", "3a", 0, 0, 0.9467], ["C", "3a", 0, 0, 0.01], ["C", "3a", 0, 0, 0.0367], ["C", "3a", 0, 0, 0.0633], ["C", "3a", 0, 0, 0.09], ["C", "3a", 0, 0, 0.1434], ["C", "3a", 0, 0, 0.1834], ["C", "3a", 0, 0, 0.2233], ["C", "3a", 0, 0, 0.2766], ["C", "3a", 0, 0, 0.3033], ["C", "3a", 0, 0, 0.33], ["C", "3a", 0, 0, 0.3834], ["C", "3a", 0, 0, 0.4367], ["C", "3a", 0, 0, 0.4633], ["C", "3a", 0, 0, 0.49], ["C", "3a", 0, 0, 0.5433], ["C", "3a", 0, 0, 0.57], ["C", "3a", 0, 0, 0.5967], ["C", "3a", 0, 0, 0.65], ["C", "3a", 0, 0, 0.69], ["C", "3a", 0, 0, 0.7434], ["C", "3a", 0, 0, 0.7834], ["C", "3a", 0, 0, 0.8367], ["C", "3a", 0, 0, 0.8633], ["C", "3a", 0, 0, 0.9167], ["C", "3a", 0, 0, 0.9567]], "relaxed_in": "r²SCAN", "starting_structure": "a calculated one from the Materials Project"}, "values": {"filled_shells": {"Si 3p": {"electrons_per_atom": 2.0, "centre_eV": null, "lower_mark_eV": null, "upper_mark_eV": -1.7}, "C 2p": {"electrons_per_atom": 3.8, "centre_eV": -3.67, "lower_mark_eV": -7.7, "upper_mark_eV": -1.1}}, "shares_within_0.3_eV_of_the_valence_band_top_percent": {"C 2p": 89, "Si 3p": 7, "the rest": 4}, "shares_within_0.3_eV_of_the_conduction_band_bottom_percent": {"Si 3p": 49, "C 2p": 7, "the rest": 45}, "shares_of_the_highest_filled_state_percent": {"C 2p": 92, "Si 3p": 4, "the rest": 4}, "shares_of_the_lowest_empty_state_percent": {"Si 3p": 49, "C 2p": 5, "the rest": 46}}, "ground_state": {"method": "r²SCAN", "program": "our DFT code", "energy_above_hull_meV_per_atom": 0, "magnetic_order": "none"}, "notes_on_the_results": {"notes": ["Part of Si 3p lies far down, among the s bands, which pull its lower mark down to −13.2 eV, and can pull its centre too, which comes out at −6.20 eV, so neither is given as a value.", "The rest of the states lies in shells that aren't named, such as most elements' outer s, or in no orbital, as between the atoms. At the conduction-band bottom it is so large that the named shells are a poor description."]}, "run_times": {"this_property": ["Our DFT code, r²SCAN single point with density of states (50 atoms, 10×10×10 k-mesh, 21×21×21 k-mesh for the density of states): 45 min on 16 vCPUs (Intel Xeon)."]}}